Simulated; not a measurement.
{"formula": "AgCuInGaTe4", "space_group": "I-4", "property": "Seebeck coefficient against doping and temperature", "of": {"carriers": "electrons"}, "method": {"name": "Boltzmann equation at a constant relaxation time, on HSE06's bands with spin–orbit coupling, as our own script fitted them to its levels and r²SCAN's", "program": "The DFT code and BoltzTraP2 26.3.1", "known_error": "In our tests on 16 doped crystals with gaps under 1 eV in r²SCAN, it missed 66 measured coefficients by 20 μV/K in the median, and nine in ten by under 70."}, "notes": ["BoltzTraP2 interpolated the bands from 185 k-points that symmetry leaves distinct, and misses further points near the edges by about 3 meV.", "Each mass is that of one parabolic band with as many electrons and the same conductivity or Seebeck coefficient.", "The values without an axis are for grains of all orientations side by side.", "While one sign of carrier conducts, the coefficient depends on how the relaxation time changes with energy, and not on its length. The second set of values has scattering in proportion to the density of states, which in doped crystals missed measurements by more, nearly always falling short, and sometimes had the wrong sign.", "Doping only moves the Fermi level in the static crystal's bands, which is crude at 10²¹ per cm³. Phonon drag and polarons are left out, and whether the crystal can be so doped or so heated isn't calculated.", "The remaining notes are on the crystal's structure and ground state.", "r²SCAN+rVV10 puts Cu's and Ag's filled d levels too high, so such a compound's gap is typically 0.6 to 1.1 eV too narrow, and can close.", "With spin–orbit coupling a gap in r²SCAN+rVV10 is usually too narrow, so it needn't be nearer the real one than the gap without."], "caution": "Some of these results are doubtful; see the notes after them.", "values": {"net_doping_per_cm3": [1e+18, 1e+19, 1e+20, 1e+21], "seebeck_coefficient_microvolt_per_K": {"300 K": [-192, -64, -50, null], "600 K": [-289, -132, -91, null], "900 K": [-376, -209, -134, null]}, "seebeck_coefficient_with_scattering_by_density_of_states_microvolt_per_K": {"300 K": [-138, -25, 24, null], "600 K": [-218, -58, 43, null], "900 K": [-279, -101, 27, null]}, "seebeck_coefficient_by_axis_microvolt_per_K": {"a": {"300 K": [-192, -64, -54, null], "600 K": [-290, -134, -99, null], "900 K": [-382, -216, -145, null]}, "c": {"300 K": [-191, -63, -41, null], "600 K": [-285, -126, -71, null], "900 K": [-363, -193, -103, null]}}, "conductivity_over_relaxation_time_1e18_per_ohm_m_s": {"300 K": [0.28, 2.2, 12, null], "600 K": [0.24, 2.0, 11, null], "900 K": [0.19, 1.6, 9.6, null]}, "conductivity_over_relaxation_time_by_axis_1e18_per_ohm_m_s": {"a": {"300 K": [0.28, 2.3, 13, null], "600 K": [0.24, 2.1, 12, null], "900 K": [0.19, 1.7, 11, null]}, "c": {"300 K": [0.27, 2.1, 9.9, null], "600 K": [0.23, 1.9, 8.9, null], "900 K": [0.18, 1.5, 7.6, null]}}, "undoped_seebeck_coefficient_microvolt_per_K": {"600 K": -470, "900 K": -295}, "undoped_seebeck_coefficient_with_scattering_by_density_of_states_microvolt_per_K": {"600 K": -756, "900 K": -503}, "undoped_seebeck_coefficient_by_axis_microvolt_per_K": {"a": {"600 K": -480, "900 K": -309}, "c": {"600 K": -451, "900 K": -266}}, "undoped_conductivity_over_relaxation_time_1e18_per_ohm_m_s": {"600 K": 0.0004, "900 K": 0.014}, "undoped_conductivity_over_relaxation_time_by_axis_1e18_per_ohm_m_s": {"a": {"600 K": 0.0004, "900 K": 0.014}, "c": {"600 K": 0.00039, "900 K": 0.013}}, "undoped_carriers_of_each_sign_per_cm3": {"600 K": 1300000000000000.0, "900 K": 5.5e+16}, "fermi_level_above_the_conduction_band_bottom_eV": {"300 K": [0.02, 0.16, 0.41, null], "600 K": [-0.03, 0.13, 0.39, null], "900 K": [-0.13, 0.08, 0.34, null]}, "conductivity_mass_in_electron_masses": {"300 K": [0.1, 0.13, 0.24, null], "600 K": [0.12, 0.14, 0.26, null], "900 K": [0.15, 0.17, 0.29, null]}, "seebeck_mass_in_electron_masses": {"300 K": [0.089, 0.1, 0.36, null], "600 K": [0.1, 0.12, 0.35, null], "900 K": [0.13, 0.16, 0.37, null]}, "highest_power_factor_over_relaxation_time_1e10_W_per_m_K2_s": {"300 K": 3.1, "600 K": 11, "900 K": 25}, "doping_at_that_power_factor_per_cm3": {"300 K": 1e+20, "600 K": 3e+20, "900 K": 3e+20}, "seebeck_coefficient_at_that_power_factor_microvolt_per_K": {"300 K": -46, "600 K": -75, "900 K": -107}, "with_a_coefficient_of_at_least_100_microvolt_per_K": {"highest_power_factor_over_relaxation_time_1e10_W_per_m_K2_s": {"300 K": 1.1, "600 K": 4.4}, "doping_at_that_power_factor_per_cm3": {"300 K": 2e+18, "600 K": 3e+19}, "seebeck_coefficient_at_that_power_factor_microvolt_per_K": {"300 K": -138, "600 K": -100}}, "gap_of_these_bands_eV": 0.9}, "structure": {"cell": {"a": 6.256, "c": 12.25}, "sites": [["Ag", "2a", 0, 0, 0], ["Cu", "2c", 0, 0.5, 0.25], ["In", "2d", 0, 0.5, 0.75], ["Ga", "2b", 0, 0, 0.5], ["Te", "8g", 0.2241, 0.2581, 0.3744]], "relaxed_in": "r²SCAN+rVV10", "starting_structure": "a calculated one from the Materials Project"}, "ground_state": {"method": "r²SCAN+rVV10", "program": "dft", "energy_above_hull_meV_per_atom": 5, "magnetic_order": "none"}, "notes_on_the_results": {"notes": ["The bands are r²SCAN's, corrected by a fit to HSE06's own levels at 35 k-points. Near the edges the fit misses a point that is left out of it by about 3 meV, on average.", "The bands have a gap of 0.90 eV, against a gap of 0.42 eV in r²SCAN with spin–orbit coupling. HSE06 was made self-consistent on a thin k-mesh, which can widen a narrow gap by about 0.05 eV.", "Within 0.3 eV of their bottom, the conduction bands have minima at Γ (one valley).", "The undoped values hang on the gap, and the coefficient above all on the assumption that electrons and holes have the same relaxation time. At 600 and 900 K they hold only for a perfect crystal, since a real one's defects can outnumber so few carriers. At 300 K the gap is too wide for the sums to give them.", "A null Seebeck coefficient at one doping is where the Fermi level would lie over 0.5 eV beyond the gap, which wasn't calculated.", "The highest power factor is sought among the dopings of 10¹⁷ to 10²¹ per cm³ that give the coefficient the carriers' own sign, and leave the Fermi level within 0.5 eV of the gap. At 600 and 900 K it is still rising at one of those limits. At 300 and 600 K its coefficient is under 100 μV/K in size, so the carriers' own conduction of heat would leave a poor thermoelectric."]}, "run_times": {"this_property": ["r²SCAN single point, 2 runs (8 atoms): 13 s (36 k-points) and 27 s (144 k-points) on 4 vCPUs (Intel Xeon Platinum 8488C).", "r²SCAN single point with band energies, 2 runs (8 atoms, 5×5×5 k-mesh): 14 s (bands at 3 k-points) and 40 s (bands at 80 k-points) on 4 vCPUs (Intel Xeon).", "r²SCAN+SOC single point with band energies, 6 runs (8 atoms, 75 k-points): from 10 s (bands at 3 k-points) to 57 s (bands at 87 k-points) on 16 vCPUs (AMD EPYC), summing to 3.0 min.", "Gaussian-process model of a hybrid's correction to the bands, 3 runs: 1 to 2 s each on 4 vCPUs, summing to 4 s.", "HSE06+SOC single point with band energies, 2 runs (8 atoms, 16 k-points, light settings): 3.3 min (bands at 12 k-points) and 4.4 min (bands at 18 k-points) on 16 vCPUs (AMD EPYC).", "BoltzTraP2, band interpolation and Boltzmann transport (8 atoms, 10 bands, 185 irreducible k-points): 11 s on 4 vCPUs (Intel Xeon).", "BoltzTraP2, band interpolation and search for valleys (8 atoms, 10 bands, 185 irreducible k-points): 9 s on 4 vCPUs (Intel Xeon).", "Together these used 3.0 vCPU-hours."]}}